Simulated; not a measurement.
{"formula": "CdSO3", "space_group": "P2_1/c", "property": "orbital make-up of the electronic states", "method": {"name": "r²SCAN, with Löwdin's projections of the states", "program": "our DFT code", "known_error": "In our tests on 61 crystals, our DFT code and VASP agreed within 0.05 eV on a centre and 1 point on a share nine times in ten, but another choice of orbitals often changes a share by 10 to 60% of itself, and typically moves a centre by 0.1 eV, or by 0.3 for an early metal's d and 0.7 for a metal's p."}, "notes": ["Our DFT code projects the states on free atoms' orbitals, made orthogonal by Löwdin's method, and our own script averages over energy, so counts and shares are approximate.", "A shell's centre is the mean energy of the middle 80% of its filled states, over all its element's atoms, and its marks are the means around their 10% and 90% points. Its count includes its share of the bonds, so a formally empty shell has one too.", "What a shell has below the lowest energy that is counted, as in the 2s bands of N, O and F, is left out, so its count can be short.", "In our tests against measurement (in arXiv:1505.05245 and arXiv:2007.11150), r²SCAN put the d states of Zn and Cd 1.6 to 3.2 eV too high.", "Energies are from the valence-band top, and states are counted down to −12 eV, or −17 for Cd 4d. A shell may have gaps between its marks, so its centre is a mean and needn't be a level. Weight in a distant band can pull a mark far out, and the centre too.", "The shares of the highest filled and the lowest empty state are means over any states that are degenerate with them. Those within 0.3 eV can differ, since a flatter band nearby can outweigh that state.", "The remaining notes are on the crystal's structure and ground state.", "The gap in r²SCAN is typically 20 to 30% too narrow, by our tests."], "caution": "Some of these results are doubtful; see the notes after them.", "values": {"filled_shells": {"Cd 4d": {"electrons_per_atom": 10.0, "centre_eV": -6.78, "lower_mark_eV": -7.7, "upper_mark_eV": -5.0}, "S 3p": {"electrons_per_atom": 2.1, "centre_eV": -5.15, "lower_mark_eV": -7.7, "upper_mark_eV": -0.5}, "O 2p": {"electrons_per_atom": 5.0, "centre_eV": -3.6, "lower_mark_eV": -8.0, "upper_mark_eV": -1.0}}, "shares_within_0.3_eV_of_the_valence_band_top_percent": {"O 2p": 59, "S 3p": 20, "Cd 4d": 1, "the rest": 19}, "shares_within_0.3_eV_of_the_conduction_band_bottom_percent": {"S 3p": 12, "O 2p": 12, "the rest": 75}, "shares_of_the_highest_filled_state_percent": {"O 2p": 60, "S 3p": 20, "Cd 4d": 2, "the rest": 19}, "shares_of_the_lowest_empty_state_percent": {"S 3p": 13, "O 2p": 10, "the rest": 76}}, "structure": {"cell": {"a": 5.583, "b": 12.663, "c": 8.575, "beta": 100.86}, "sites": [["Cd", "4e", 0.1276, 0.2463, 0.1555], ["Cd", "4e", 0.3192, 0.5794, 0.1129], ["S", "4e", 0.0914, 0.5213, 0.7449], ["S", "4e", 0.4685, 0.6749, 0.5133], ["O", "4e", 0.0092, 0.592, 0.2568], ["O", "4e", 0.0827, 0.0763, 0.6585], ["O", "4e", 0.2562, 0.7447, 0.001], ["O", "4e", 0.3019, 0.2419, 0.9221], ["O", "4e", 0.336, 0.5213, 0.8629], ["O", "4e", 0.4895, 0.1581, 0.1574]], "relaxed_in": "r²SCAN", "starting_structure": "a calculated one from the Materials Project"}, "ground_state": {"method": "r²SCAN", "program": "our DFT code", "energy_above_hull_meV_per_atom": 112, "magnetic_order": "none"}, "notes_on_the_results": {"notes": ["The rest of the states lies in shells that aren't named, such as most elements' outer s, or in no orbital, as between the atoms. At the conduction-band bottom it is so large that the named shells are a poor description. Most metals' empty p shells aren't projected on, so their neighbours' counts and shares take in part of that weight.", "The remaining notes are on the crystal's structure and ground state.", "Another structure of this formula, one from the Materials Project in space group P2_1/c too but with its atoms arranged differently, lies 6 meV per atom below the crystal."]}, "run_times": {"this_property": ["Our DFT code, r²SCAN single point with density of states (40 atoms, 45 k-points, 350-point k-mesh for the density of states): 66 s on 16 vCPUs (AMD EPYC)."]}}